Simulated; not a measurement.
{"formula": "Li2GeO3", "space_group": "Cmc2_1", "property": "relaxed structure and ground state", "method": {"name": "r²SCAN", "program": "dft", "in_general": "The crystal is relaxed with density functional theory in a plane-wave PAW code, using r²SCAN, a meta-GGA functional, with spin. DFT starts from a learned potential's guess (PET-MAD or PET-OMat) where that lies near the starting structure, and from the starting structure too where the guess goes far. A few collinear magnetic orders are tried wherever a moment survives, and the relaxation keeps the starting symmetry unless such an order lowers it. All this is at 0 K, for perfectly ordered crystals, without zero-point energy, spin–orbit coupling, a Hubbard U or long-range dispersion forces."}, "values": {"volume_Å3_per_atom": 10.56, "density_g_per_cm3": 3.53, "formation_energy_eV_per_atom": -2.128, "cohesive_energy_eV_per_atom": 4.72, "band_gap_eV": 4.48, "least_direct_gap_eV": 4.58, "magnetic_order": "none"}, "structure": {"cell": {"a": 9.583, "b": 5.449, "c": 4.852}, "sites": [["Li", "8b", 0.1755, 0.158, 0], ["Ge", "4a", 0, 0.3209, 0.4912], ["O", "4a", 0, 0.3654, 0.862], ["O", "8b", 0.1532, 0.1814, 0.3973]], "relaxed_in": "r²SCAN", "starting_structure": "a measured one from the Crystallography Open Database", "before_relaxation": {"space_group": "Cmc2_1", "cell": {"a": 9.634, "b": 5.481, "c": 4.843}, "sites": [["Li", "8b", 0.1758, 0.156, 0], ["Ge", "4a", 0, 0.3218, 0.4847], ["O", "4a", 0, 0.3685, 0.855], ["O", "8b", 0.1522, 0.1827, 0.3933]]}}, "measured": ["Measured at an unlisted temperature: a = 9.634 Å, b = 5.481 Å and c = 4.843 Å (Zeitschrift für Kristallographie 154, 77, 1981; COD 8103600). The relaxed volume is 0.9% smaller. In the measured cell, the relaxed fractional coordinates put every atom within 0.03 Å of its measured place."], "notes_on_the_results": {"notes": ["Relaxed Li₂GeO₃: space group Cmc2_1, 12 atoms in the primitive cell, 10.56 Å³ per atom, 3.53 g/cm³", "Neighbours: Li has 4 O (2 at 1.93, 1 at 1.94 and 1 at 2.13 Å) [LiO₄ tetrahedron, uneven bonds, angles 101 to 118°]. Ge has 4 O (2 at 1.72 and 2 at 1.82 Å) [GeO₄ tetrahedron, angles 102 to 118°]. O1 has 2 Ge at 1.82 Å (118° apart) and 2 Li at 2.13 Å. O2 has 1 Ge at 1.72 Å and 3 Li (2 at 1.93 and 1 at 1.94 Å). The shortest Li–Li distance is 2.98 Å, Li–Ge 3.05 Å and Ge–Ge 3.11 Å.", "Formation energy: −2.128 eV per atom, from bcc Li (space group Im-3m), Ge (space group Fd-3m) and O₂ molecules.", "Magnetism: no moments survive from a start with parallel spins.", "Band gap (r²SCAN): 4.48 eV, indirect, from the zone-boundary point k = (0, 0, 0.5) to Γ. The least direct gap is 4.58 eV, at Γ. Here k is in the reciprocal axes of the conventional cell."]}, "run_times": {"this_calculation": ["r²SCAN single point, 2 runs (12 atoms): 18 s (300 k-points) and 34 s (96 k-points, spin-polarised) on 4 vCPUs (Intel Xeon).", "r²SCAN relaxation (12 atoms, 96 k-points, 5 steps): 36 s on 4 vCPUs (Intel Xeon).", "r²SCAN single point with band energies, 3 runs (12 atoms, 96 k-points): from 11 s (bands at 17 k-points) to 23 s (bands at 101 k-points) on 4 vCPUs (Intel Xeon), summing to 46 s.", "Together these used 8.9 vCPU-minutes."]}}